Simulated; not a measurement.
{"formula": "Ba4Ag3Al", "space_group": "Pmm2", "property": "relaxed structure and formation energy", "method": {"name": "r²SCAN", "program": "dft", "known_error": "On alloys and other crystals with few anions or none in our tests, it missed measured formation enthalpies by 0.05 eV per atom and volumes by 1.5% on average. Its competing phases and elements may have used any of our builds. Put on one zero, their energies agreed within 0.13 meV per atom in nine of ten, but about one magnetic run in fifty ended in another state."}, "notes": ["A learned potential took the relaxation's first steps, and DFT finished it. No distortion of lower symmetry was looked for, except any that an order of spins or orbitals brings, so the crystal may be unstable against one.", "The hull is built from a list of measured and predicted phases of these elements, in the same method. Most of those were relaxed by a learned potential and then loosely by DFT, which in a few left the potential's cell as it was.", "In our tests the cohesive energies of 22 transition metals missed by 0.4 eV per atom on average, and a compound carries its elements' errors in proportion.", "The states at the Fermi level are averaged over about 0.1 eV.", "A label such as Ba1 counts that element's sites, in the structure's order.", "The formation energy is relative to bcc Ba, fcc Ag and fcc Al.", "Our list of phases has no other structure of this formula, so none was compared."], "structure": {"cell": {"a": 4.807, "b": 4.952, "c": 12.399}, "sites": [["Ba", "1a", 0, 0, 0], ["Ba", "1b", 0, 0.5, 0.286], ["Ba", "1c", 0.5, 0, 0.5053], ["Ba", "1d", 0.5, 0.5, 0.782], ["Ag", "1a", 0, 0, 0.7039], ["Ag", "1b", 0, 0.5, 0.579], ["Ag", "1c", 0.5, 0, 0.1912], ["Al", "1d", 0.5, 0.5, 0.0869]], "relaxed_in": "r²SCAN", "before_relaxation": {"source": "a calculated one from the Alexandria database", "space_group": "Pmm2", "cell": {"a": 4.846, "b": 4.938, "c": 12.52}, "sites": [["Ba", "1a", 0, 0, 0], ["Ba", "1b", 0, 0.5, 0.2832], ["Ba", "1c", 0.5, 0, 0.5032], ["Ba", "1d", 0.5, 0.5, 0.7832], ["Ag", "1a", 0, 0, 0.7059], ["Ag", "1b", 0, 0.5, 0.5756], ["Ag", "1c", 0.5, 0, 0.1931], ["Al", "1d", 0.5, 0.5, 0.0846]]}}, "values": {"formation_energy_eV_per_atom": -0.222, "energy_above_hull_meV_per_atom": 43, "cohesive_energy_eV_per_atom": 2.77, "band_gap_eV": 0.0, "states_at_fermi_level_per_eV_per_atom": 0.66, "unenhanced_sommerfeld_coefficient_mJ_per_K2_per_mol_of_atoms": 1.55, "density_g_per_cm3": 5.06, "volume_Å3_per_atom": 36.89, "magnetic_order": "none", "dimensions_of_bonding": 3, "is_polar": true, "nearest_neighbours_Å": {"Ag–Al": 2.79, "Ag–Ag": 2.92, "Ba–Ag": 3.38, "Ba–Al": 3.45}, "neighbours": {"Ba1": "3 Ag (2 at 3.38 and 1 at 3.67 Å), 4 Al at 3.62 Å and 6 Ba (2 at 4.32 and 4 at 4.38 Å)", "Ba2": "2 Al at 3.45 Å, 5 Ag (1 at 3.63 and 4 at 3.65 Å) and 6 Ba (2 at 4.32 and 4 at 4.39 Å)", "Ba3": "7 Ag (2 at 3.44, 4 at 3.57 and 1 at 3.89 Å) and 6 Ba (2 at 4.23 and 4 at 4.39 Å)", "Ba4": "6 Ag (2 at 3.48 and 4 at 3.58 Å), 1 Al at 3.78 Å and 6 Ba (2 at 4.23 and 4 at 4.38 Å)", "Ag1 and Ag2": "2 Ag at 2.92 Å (116° apart) and 7 Ba at 3.44 to 3.67 Å", "Ag3": "2 Al at 2.79 Å (125° apart) and 7 Ba (2 at 3.38, 4 at 3.65 and 1 at 3.89 Å)", "Al": "2 Ag at 2.79 Å (125° apart) and 7 Ba (2 at 3.45, 4 at 3.62 and 1 at 3.78 Å)"}, "lowest_mixture_of_other_formulas": [{"formula": "BaAg", "space_group": "Pnma", "share_of_atoms": 0.75, "formation_energy_eV_per_atom": -0.267, "structure_is_from": "the Materials Project"}, {"formula": "Ba4Al5", "space_group": "P6_3/mmc", "share_of_atoms": 0.225, "formation_energy_eV_per_atom": -0.292, "structure_is_from": "the Materials Project"}, {"formula": "Ba", "share_of_atoms": 0.025}], "energy_above_that_mixture_meV_per_atom": 43}, "notes_on_the_results": {"notes": ["No lower state came from starting with parallel spins."]}, "run_times": {"relaxation_and_ground_state": ["The learned potential PET-MAD, first guess at the structure, which DFT may not use (8 atoms): 16 s on 4 vCPUs (AMD EPYC).", "r²SCAN single point, 4 runs (8 atoms): from 16 s (100 k-points, light settings) to 34 s (100 k-points, spin-polarised, light settings) on 4 vCPUs (AMD EPYC), summing to 1.8 min.", "r²SCAN relaxation, 2 runs (8 atoms, 6 steps): 17 s (128 k-points) and 24 s (294 k-points) on 16 vCPUs (AMD EPYC).", "r²SCAN single point with band energies (8 atoms, 168 k-points, bands at 158 k-points): 16 s on 16 vCPUs (AMD EPYC).", "Together these used 23 vCPU-minutes."]}}